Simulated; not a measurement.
{"material": "P6₃/mmc Sm(0001) on I4/mmm MoSi₂(001)", "family": "joints between two conductors", "design": {"substrate": "MoSi2", "film": "Sm", "fit": 1}, "method": "One abrupt interface between two stoichiometric slabs in vacuum, at 0 K, with the film strained to the substrate. Each crystal was relaxed beforehand in r²SCAN+rVV10 in VASP. The learned potential PET-MAD ranked its faces and endings, and with D3 chose the arrangement, and but for a ferromagnet set the film's thinning and inner displacements and each slab's far face, which DFT holds as they are. r²SCAN+rVV10 in our DFT code (PAW, 480 eV, dipole correction) relaxed up to 6 Å on each side of the interface, and the same atoms of each slab alone, for up to three pairs of endings. The values are those of the pair with the highest work of separation less what its two cuts cost in the potential.", "check_against_measurements": {"summary": "The works were compared with published values for 30 pairs. The 6 pairs of solid elements, whose values rest on estimated surface energies, were 0.27 J/m² off (root mean square), but the 24 of a metal on a carbide, nitride or boride, mostly measured as liquid drops and then raised by 28% (the median by which the solid metals' calculated surface energies exceed their liquids' measured surface tensions), were 1.3 J/m² too high on average, and their differences hardly beat predicting none (1.15 against 1.26 J/m²). The work functions of 41 faces, nearly all of elements, were 0.31 eV off, and 0.11 eV too low on average. Works between other compounds, and the distance, are unchecked. About a fifth of the library was added after this comparison: most of its magnets, ordered alloys and semimetals, every crystal of over 24 atoms, and those with Pr, Nd or a noble gas.", "properties": {"work of separation": {"bar": "missed, with an error in a change of 1.18 J/m², against a bar of 0.45 and 1.44 for predicting no change", "least_change_taken_as_resolved": "1.45 J/m²"}, "contact potential": {"bar": "missed, with an error in a change of 0.41 eV, against a bar of 0.30 and 0.82 for predicting no change", "least_change_taken_as_resolved": "0.45 eV"}}}, "known_limit": "Where our DFT code holds a lanthanide's 4f shell in the core, it uses pslibrary's PAW files with an added f projector. That projector was set by agreement with VASP, so a repeat in VASP isn't wholly independent.", "warnings": ["The 4f electrons of Sm are held in the core, as for a trivalent atom.", "Nothing tests whether the two crystals would react, or whether this interface could be grown. Other faces, endings or oxygen contents can give very different values."], "substrate": {"formula": "MoSi2", "space_group": "I4/mmm", "lattice_lengths_A": [3.198, 3.198, 7.817], "face": "(001)", "cells_in_the_ending": 1, "outer_planes_before_relaxing": "Si, Mo at 1.3 Å, Si at 2.6 Å", "bare_work_function_eV": 4.61}, "film": {"formula": "Sm", "space_group": "P6_3/mmc", "lattice_lengths_A": [3.631, 3.631, 11.685], "face": "(0001)", "cells_in_the_ending": 1, "outer_planes_before_relaxing": "Sm, Sm at 2.9 Å", "bare_work_function_eV": 3.33}, "fit": "7 cells of Sm(0001) on 8 of MoSi₂(001), with [1-100] along [100], in 81.8 Å² and 100 atoms; the film is strained by +1.7% and +0.6% in the plane and −0.7% along its normal", "values": {"work_of_separation_J_per_m2": 3.7, "shortest_distance_across_A": 2.85, "contact_potential_eV": -1.27}, "standard_errors": {}, "definitions": {"work_of_separation_J_per_m2": "The energy to part the interface into two relaxed slabs, with the film still strained.", "shortest_distance_across_A": "The shortest distance between an atom of the substrate and one of the film.", "contact_potential_eV": "The film's work function less the substrate's, on the bare faces that join."}, "search": ["the learned potential PET-MAD, with D3's dispersion, relaxed 32 placings, and has a work of separation of 3.63 J/m² for this one", "MoSi₂ ends, before relaxing and in one cell of its face, in Si, Mo at 1.3 Å, Si at 2.6 Å", "Sm ends, before relaxing and in one cell of its face, in Sm, Sm at 2.9 Å", "the potential has no spin, and was given Y in place of Sm"], "other_endings": [], "bonding": "shortest distance across 2.85 Å (Sm–Si, the film's atom first); contacts within 1.17 times their covalent radii and 0.7 Å of both atoms' shortest: Sm–Si 26.9 per nm² at 2.85–3.37 Å, Sm–Mo 4.9 per nm² at 3.40–3.50 Å", "structure": {"cell_A": [[-6.396, 0.0, 0.0], [-3.198, -12.792, 0.0], [0.0, 0.0, 34.56]], "symbols": "Si Mo Si Si Mo Si Si Mo Si Si Mo Si Si Mo Si Si Mo Si Si Mo Si Si Mo Si Si Mo Si Si Mo Si Si Mo Si Si Mo Si Si Mo Si Si Mo Si Si Mo Si Si Mo Si Si Mo Si Si Mo Si Si Mo Si Si Mo Si Si Mo Si Si Mo Si Si Mo Si Si Mo Si Sm Sm Sm Sm Sm Sm Sm Sm Sm Sm Sm Sm Sm Sm Sm Sm Sm Sm Sm Sm Sm Sm Sm Sm Sm Sm Sm Sm", "substrate_atoms": 72, "positions_from_the_learned_potential_A": [[-4.79, -8.0, 6.82], [-6.4, -9.6, 8.06], [-4.8, -8.0, 9.31], [-3.2, -6.4, 10.62], [-4.8, -7.99, 11.89], [-6.4, -9.59, 13.19], [-4.76, -7.99, 14.52], [-6.4, -9.6, 15.71], [-4.97, -7.97, 17.05], [-4.79, -4.8, 6.82], [-6.4, -6.4, 8.06], [-4.8, -4.8, 9.31], [-3.2, -3.2, 10.62], [-4.8, -4.8, 11.89], [-6.4, -6.4, 13.18], [-4.79, -4.81, 14.47], [-6.4, -6.36, 15.7], [-4.92, -4.73, 17.01], [-4.79, -1.6, 6.82], [-6.4, -3.2, 8.06], [-4.8, -1.6, 9.31], [-6.4, -12.79, 10.62], [-4.8, -1.6, 11.89], [-6.4, -3.2, 13.16], [-4.81, -1.59, 14.46], [-6.4, -3.16, 15.69], [-4.7, -1.66, 17.0], [-7.99, -8.0, 6.82], [-3.2, -9.6, 8.06], [-7.99, -8.0, 9.31], [-6.4, -6.4, 10.62], [-7.99, -7.99, 11.89], [-3.2, -9.59, 13.2], [-8.03, -7.99, 14.52], [-3.2, -9.6, 15.85], [-7.82, -7.96, 17.06], [-1.6, -4.8, 6.82], [-3.2, -6.4, 8.06], [-1.6, -4.8, 9.31], [-6.4, -3.2, 10.62], [-1.6, -4.8, 11.89], [-3.2, -6.4, 13.19], [-1.61, -4.81, 14.47], [-3.2, -6.39, 15.82], [-1.48, -4.72, 17.01], [-1.6, -1.6, 6.82], [-3.2, -3.2, 8.06], [-1.6, -1.6, 9.31], [-3.2, -12.79, 10.62], [-1.6, -1.6, 11.89], [-3.2, -3.2, 13.17], [-1.59, -1.59, 14.46], [-3.2, -3.23, 15.7], [-1.69, -1.66, 17.0], [-4.79, -11.2, 6.82], [-3.2, -0.0, 8.06], [-4.8, -11.19, 9.31], [-3.2, -9.59, 10.62], [-4.8, -11.19, 11.89], [-6.4, -12.79, 13.17], [-4.77, -11.19, 14.52], [-3.2, -0.04, 15.7], [-4.97, -11.24, 17.05], [-7.99, -11.2, 6.82], [-6.4, -0.0, 8.06], [-7.99, -11.19, 9.31], [-6.4, -9.59, 10.62], [-7.99, -11.19, 11.89], [-3.2, -12.78, 13.19], [-8.03, -11.19, 14.51], [-6.4, -0.01, 15.81], [-7.82, -11.24, 17.05], [-2.12, -2.33, 27.74], [-6.39, -2.32, 24.98], [-1.08, -4.18, 22.07], [-6.4, -2.49, 19.14], [-5.31, -4.16, 27.74], [-3.19, -4.15, 24.98], [-4.28, -5.94, 22.07], [-3.2, -4.03, 19.18], [-5.31, -7.81, 27.74], [-3.19, -7.8, 24.98], [-4.28, -9.63, 22.09], [-3.21, -7.79, 19.29], [-2.12, -5.98, 27.74], [-6.39, -5.98, 24.98], [-7.46, -7.81, 22.1], [-6.4, -6.12, 19.12], [-5.31, -11.47, 27.74], [-3.19, -11.46, 24.98], [-1.09, -0.53, 22.07], [-3.2, -11.49, 19.28], [-8.51, -9.64, 27.74], [-6.39, -9.63, 24.98], [-7.46, -11.44, 22.09], [-6.4, -9.63, 19.14], [-5.31, -0.5, 27.74], [-3.19, -0.49, 24.98], [-4.28, -2.28, 22.07], [-3.21, -0.35, 19.11]], "relaxed_positions_A": [[-4.79, -8.0, 6.82], [-6.4, -9.6, 8.06], [-4.8, -8.0, 9.31], [-3.2, -6.4, 10.62], [-4.8, -7.99, 11.89], [-6.4, -9.59, 13.2], [-4.77, -7.99, 14.55], [-6.4, -9.6, 15.74], [-4.96, -7.97, 17.09], [-4.79, -4.8, 6.82], [-6.4, -6.4, 8.06], [-4.8, -4.8, 9.31], [-3.2, -3.2, 10.62], [-4.8, -4.8, 11.89], [-6.4, -6.41, 13.2], [-4.78, -4.8, 14.51], [-6.4, -6.37, 15.73], [-4.91, -4.74, 17.06], [-4.79, -1.6, 6.82], [-6.4, -3.2, 8.06], [-4.8, -1.6, 9.31], [-6.4, -12.79, 10.62], [-4.8, -1.6, 11.89], [-6.4, -3.21, 13.19], [-4.8, -1.59, 14.49], [-6.4, -3.16, 15.72], [-4.75, -1.64, 17.03], [-7.99, -8.0, 6.82], [-3.2, -9.6, 8.06], [-7.99, -8.0, 9.31], [-6.4, -6.4, 10.62], [-7.99, -7.99, 11.89], [-3.2, -9.59, 13.23], [-8.03, -7.99, 14.55], [-3.2, -9.6, 15.91], [-7.85, -7.97, 17.11], [-1.6, -4.8, 6.82], [-3.2, -6.4, 8.06], [-1.6, -4.8, 9.31], [-6.4, -3.2, 10.62], [-1.6, -4.8, 11.89], [-3.2, -6.4, 13.22], [-1.61, -4.8, 14.51], [-3.19, -6.38, 15.89], [-1.48, -4.72, 17.06], [-1.6, -1.6, 6.82], [-3.2, -3.2, 8.06], [-1.6, -1.6, 9.31], [-3.2, -12.79, 10.62], [-1.6, -1.6, 11.89], [-3.2, -3.2, 13.2], [-1.6, -1.59, 14.49], [-3.2, -3.21, 15.77], [-1.64, -1.62, 17.03], [-4.79, -11.2, 6.82], [-3.2, -0.0, 8.06], [-4.8, -11.19, 9.31], [-3.2, -9.59, 10.62], [-4.8, -11.19, 11.89], [-6.4, -12.78, 13.19], [-4.77, -11.19, 14.54], [-3.2, -0.03, 15.72], [-4.96, -11.23, 17.08], [-7.99, -11.2, 6.82], [-6.4, -0.0, 8.06], [-7.99, -11.19, 9.31], [-6.4, -9.59, 10.62], [-7.99, -11.19, 11.89], [-3.2, -12.78, 13.21], [-8.02, -11.19, 14.54], [-6.39, -0.0, 15.85], [-7.85, -11.24, 17.1], [-2.12, -2.35, 27.89], [-6.4, -2.34, 25.13], [-1.08, -4.23, 22.22], [-6.4, -2.55, 19.16], [-5.32, -4.18, 27.89], [-3.2, -4.17, 25.13], [-4.28, -5.94, 22.22], [-3.21, -4.06, 19.25], [-5.32, -7.84, 27.89], [-3.2, -7.83, 25.13], [-4.29, -9.67, 22.23], [-3.23, -7.83, 19.4], [-2.12, -6.01, 27.89], [-6.4, -6.0, 25.13], [-7.43, -7.84, 22.26], [-6.41, -6.14, 19.13], [-5.32, -11.49, 27.89], [-3.2, -11.48, 25.13], [-1.1, -0.6, 22.21], [-3.23, -11.55, 19.37], [-8.52, -9.66, 27.89], [-6.4, -9.65, 25.13], [-7.44, -11.46, 22.25], [-6.41, -9.65, 19.14], [-5.32, -0.53, 27.89], [-3.2, -0.52, 25.13], [-4.3, -2.28, 22.2], [-3.21, -0.4, 19.11]], "largest_force_eV_per_A": 0.064}, "run_times": ["structure search with the learned potential PET-MAD and D3 (100 atoms): 122 s on 16 vCPUs (Intel Xeon).", "r²SCAN+rVV10 relaxation of a slab in our DFT code, 2 runs (72 to 100 atoms): 152 to 280 s each on 16 vCPUs (Intel Xeon).", "r²SCAN+rVV10 single point of a slab in our DFT code, 2 runs (72 to 100 atoms): 166 to 231 s each on 16 vCPUs (AMD EPYC, Intel Xeon).", "r²SCAN+rVV10 relaxation of a slab in our DFT code (28 atoms): 144 s on 16 vCPUs (AMD EPYC).", "r²SCAN+rVV10 single point of a slab in our DFT code (28 atoms): 167 s on 16 vCPUs (Intel Xeon)."]}